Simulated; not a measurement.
{"formula": "NaCeSeS", "space_group": "R3m", "property": "refractive index and optical absorption", "method": {"name": "r²SCAN+rVV10 by independent particles, moved to HSE06's gap, without excitons, local fields, phonons or spin–orbit coupling", "program": "dft", "known_error": "We have no test on magnets, and in our tests on 54 other crystals with direct gaps over 1.2 eV, it missed the refractive index measured below the gap by 3% on average."}, "notes": ["Spin–orbit coupling, which is left out, splits a partly filled f shell, and may change the gap and this spectrum markedly.", "The onsets share the error of HSE06's gap. We have no test on such magnets, and in our tests on 44 magnetic insulators of 3d metals HSE06 missed the measured gap by 0.7 eV on average.", "Coordinates of k are in the reciprocal axes of the conventional cell.", "The remaining notes are on the crystal's structure and ground state.", "r²SCAN leaves the 4f electron of trivalent Ce at the Fermi level, which can make an insulator a metal. A partly filled 4f shell has several states in r²SCAN, and a calculation can end in one that is up to 0.1 eV per atom above the lowest.", "r²SCAN+rVV10 can choose the wrong magnetic order, or give one to a crystal that really has none."], "caution": "Some of these results are doubtful; see the notes after them.", "structure": {"cell": {"a": 4.226, "c": 20.095}, "sites": [["Na", "3a", 0, 0, 0], ["Ce", "3a", 0, 0, 0.4944], ["Se", "3a", 0, 0, 0.2455], ["S", "3a", 0, 0, 0.7531]], "relaxed_in": "r²SCAN+rVV10", "starting_structure": "a calculated one from the Alexandria database"}, "values": {"refractive_index_at_long_wavelengths": 2.13, "electronic_permittivity": 4.54, "refractive_index_at_589_nm": 2.21, "refractive_index_at_589_nm_by_polarisation": {"across c": 2.25, "along c": 2.11}, "birefringence_at_long_wavelengths": 0.115, "birefringence_at_589_nm": 0.139, "abbe_number": 18, "onset_of_direct_absorption_at_1_per_μm_eV": 2.94, "onset_above_band_gap_eV": 0.01, "onset_of_direct_absorption_at_10_per_μm_eV": 5.13, "direct_absorption_at_589_nm_per_μm": 0, "efficiency_of_an_ideal_solar_cell_0.5_μm_thick_by_direct_absorption_percent": 4.7}, "ground_state": {"method": "r²SCAN+rVV10", "program": "dft", "energy_above_hull_meV_per_atom": 4, "magnetic_order": "ferromagnetic", "kind_of_order_is_decided_in_this_method": false}, "notes_on_the_results": {"notes": ["Every transition is moved up by 2.12 eV, which makes the least direct gap 2.94 eV, as in HSE06. That is also its band gap, to within 0.02 eV.", "The transition across r²SCAN+rVV10's least direct gap, at the zone-boundary point k = (0, 0.5, 1), is weak: its Kane energy 2|p|²/m is 0.05 eV, as a mean over polarisations (0.06 across c and 0.02 along c). The first transition at that point whose mean Kane energy is 1 eV or more lies 2.29 eV higher.", "The polarisations' onsets lie close together: their spread, from where one reaches 1 per μm to where all do, is 0.02 eV.", "Up to 10 eV, the mean ε₂, smoothed by 0.1 eV, has peaks of 0.67 at 3.1 eV, 7.3 at 5.9 eV and 8.6 at 9.0 eV.", "Sunlight (AM1.5G) offers 2.3 mA/cm² above the band gap of 2.93 eV, of which a film 500 nm thick on a mirror, with no reflection at its front, absorbs 2.0. With only the radiative loss of a perfect absorber with that gap, a film's efficiency would be 4.7%. That is as uncertain as the absorption near the edge.", "The shift exceeds the gap that it corrects, so the strength of the absorption near the edge is uncertain. Where that absorption is strong, the index is uncertain too, even at long wavelengths. In a magnet one shift for all transitions is crude, and those within an ion's own shell, which colour many such crystals, are missing. r²SCAN+rVV10 misplaces the f levels of Ce, so the transitions from or to them are unreliable.", "The remaining notes are on the crystal's structure and ground state.", "The magnetic order is undecided, since the lowest states are too close to rank with confidence.", "The gap depends on the order: in r²SCAN+rVV10 and on the same k-points, another state, with opposed spins and no net moment, has a gap that is 0.11 eV wider.", "Beside the open 4f shell of trivalent Ce, the gap in r²SCAN+rVV10 usually opens at the 4f levels, and one of this size was typically a third of HSE06's in our tests."]}, "run_times": {"this_property": ["HSE06 single point with band energies (4 atoms, 64 k-points, bands at 3 k-points, spin-polarised): 38 s on 16 vCPUs (Intel Xeon).", "r²SCAN+rVV10 single point with independent-particle optics, 2 runs (4 atoms, 512 k-points, spin-polarised): 42 s (1 k-point for the optics, 19 empty bands) and 5.5 min (32 empty bands, k·p interpolation between the k-points) on 4 vCPUs (AMD EPYC).", "Together these used 35 vCPU-minutes."]}}